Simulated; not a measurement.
{"material": "amorphous As₃₈Te₆₂", "nominal_atomic_percent": {"As": 38.0, "Te": 62.0}, "how_its_cells_were_made": "A learned potential (a NEP) cooled 6 melts of about 100 atoms (starting temperature 1200 K) at 0.7 K/ps, under 0.3 GPa, and another, PET-MAD, annealed them. VASP, in r²SCAN+rVV10 without spin, then relaxed each glass's atoms and volume at 0 K. The melts were cooled under a load, which was chosen to bring six trial glasses near their measured densities. So fast a quench leaves more disorder than a real glass has, and the composition may really crystallise or unmix.", "cell": "Number 6 of 6. One cell's values scatter about the glass's.", "atoms_in_the_cell": {"As": 38, "Te": 62}, "structure": {"method": "A learned potential's quench, last relaxed in r²SCAN+rVV10 by our DFT code.", "cubic_cell_side_angstrom": 14.773, "positions_angstrom": {"As": [[13.98, 0.14, 3.54], [6.9, 1.85, 0.59], [3.54, 2.03, 2.66], [4.37, 0.06, 13.65], [11.73, 12.92, 2.67], [8.08, 3.5, 2.03], [2.17, 9.49, 3.45], [14.74, 1.58, 8.3], [12.29, 11.42, 6.63], [14.59, 13.28, 10.57], [6.14, 0.65, 6.11], [12.29, 8.57, 13.22], [0.14, 0.94, 10.76], [3.58, 3.32, 10.59], [4.09, 5.73, 10.19], [6.94, 8.69, 1.86], [13.02, 9.81, 4.92], [7.44, 9.7, 14.37], [4.23, 3.52, 0.82], [6.55, 5.75, 10.03], [11.74, 5.21, 11.34], [6.81, 13.24, 7.2], [3.53, 10.16, 1.47], [2.63, 13.34, 12.76], [1.49, 4.11, 11.67], [10.96, 8.64, 4.34], [14.19, 10.73, 8.16], [11.38, 4.76, 13.71], [4.69, 7.96, 1.09], [4.1, 11.35, 12.64], [5.06, 11.68, 10.34], [2.34, 5.38, 7.81], [13.18, 4.52, 6.58], [13.45, 11.08, 2.85], [8.33, 1.62, 3.61], [7.18, 12.82, 11.25], [13.54, 3.68, 8.85], [1.88, 12.8, 0.32]], "Te": [[2.74, 2.69, 8.19], [0.63, 8.94, 6.67], [13.52, 6.33, 13.95], [9.5, 5.52, 4.49], [0.75, 5.34, 5.68], [0.48, 2.18, 4.7], [6.91, 5.57, 13.31], [8.27, 13.43, 5.06], [4.53, 3.54, 4.63], [14.77, 3.69, 2.33], [4.92, 8.31, 6.47], [5.57, 0.38, 2.32], [9.14, 0.49, 1.29], [12.26, 6.85, 7.46], [13.32, 9.18, 10.88], [12.51, 13.71, 0.27], [10.71, 12.0, 12.3], [9.37, 14.42, 12.71], [0.45, 5.65, 9.65], [1.31, 9.64, 11.19], [3.49, 7.36, 4.31], [3.17, 5.84, 12.71], [5.41, 8.36, 13.3], [11.02, 9.09, 1.73], [9.69, 3.86, 10.32], [13.18, 2.85, 13.95], [8.19, 9.8, 7.21], [4.23, 11.73, 5.57], [12.01, 0.95, 7.98], [6.18, 5.07, 3.04], [6.95, 2.16, 8.22], [6.3, 8.34, 9.75], [3.6, 14.47, 5.62], [2.35, 5.34, 1.44], [9.74, 5.75, 7.39], [5.27, 11.5, 2.97], [10.4, 7.46, 11.74], [5.69, 0.65, 11.4], [0.4, 8.03, 2.18], [8.53, 10.43, 11.18], [8.39, 14.06, 9.17], [1.2, 8.84, 14.01], [12.44, 1.0, 11.83], [12.01, 6.23, 3.61], [14.61, 11.29, 14.38], [8.41, 3.15, 12.7], [11.96, 13.31, 9.88], [10.67, 2.6, 4.64], [8.69, 10.65, 4.67], [9.76, 11.57, 1.51], [6.35, 4.82, 7.43], [0.92, 12.89, 8.21], [0.26, 0.17, 0.53], [10.8, 9.97, 8.27], [2.84, 8.57, 8.45], [6.09, 12.09, 14.32], [0.48, 12.67, 4.1], [4.1, 14.01, 9.6], [11.86, 14.71, 5.38], [11.93, 2.61, 2.04], [2.65, 2.02, 14.06], [8.47, 6.88, 0.56]]}}, "density": {"method": "The volume that VASP's r²SCAN+rVV10 gave after the learned potential's quench.", "known_error": "It was about 4% under the measured density in 32 chalcogenide glasses and films.", "g_per_cm3": 5.54}, "thermal_conductivity": {"method": "Calculated by the harmonic theory of Allen and Feldman, in r²SCAN+rVV10 without spin, by our plane-wave PAW DFT code. That relaxed the cell's atoms again at its volume, to 0.003 eV/Å, and found its force constants by perturbation theory, at 300 eV and Γ. They were interpolated to 4×4×4 wavevectors, with the long-ranged forces of the Born charges. A mode's diffusivity sums its couplings to the others by the heat flux, and we gave that sum's delta function a Gaussian's standard deviation of 0.29 meV, which is four spacings of the lower half of the modes. The modes have Bose–Einstein statistics, and the structure is frozen at every temperature. Anharmonicity, the long free paths of sound waves, any electrons' heat and a film's interfaces are left out.", "known_error": "It usually reads low, and it failed its check on changes. For about 35 chalcogenide glasses and films at room temperature, it gave a median of about 0.75 of the measured value, and 0.6 to 1.15 for eight in ten. Most bulk selenides read about 0.7, as did Ge₂Sb₂Te₅, the best-measured film, while one laboratory's films and two Te-rich glasses mostly read high. It followed the changes among bulk Ge–Ga–Se glasses, but among like tellurides it did worse than assuming none. Other temperatures are unchecked, and many such glasses soften or crystallise below 600 K.", "at_300_k_w_per_m_k": 0.146, "along_x_y_and_z_at_300_k_w_per_m_k": [0.133, 0.163, 0.141], "by_temperature_w_per_m_k": {"100 K": 0.138, "150 K": 0.142, "200 K": 0.144, "250 K": 0.145, "300 K": 0.146, "400 K": 0.146, "500 K": 0.147, "600 K": 0.147}}, "dielectric_response": {"method": "Perturbation theory in r²SCAN+rVV10 by our DFT code, on one shifted k-point, with the ions' part from the harmonic modes at Γ. One soft mode can dominate that part in a cell.", "known_error": "These weren't checked against measurements, and defect levels in a quenched cell's gap can inflate them. In 99 chalcogenide cells the electronic constant was a median 6% above that of a method in VASP, and the static one 9%. In this cell, the program warned that the k-points may be too few for this response.", "electronic_dielectric_constant": 20.1, "static_dielectric_constant": 37.4, "mean_born_charges_e": {"As": 0.93, "Te": -0.57}}, "run_times": ["r²SCAN+rVV10 relaxation, perturbation theory with a field and Allen–Feldman sums in our DFT code (100 atoms): 3,288 s on 16 vCPUs (AMD EPYC)."]}